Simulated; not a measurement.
{"formula": "Yb2MgOsO6", "space_group": "R-3", "property": "orbital make-up of the electronic states", "method": {"name": "r²SCAN, with Löwdin's projections of the states", "program": "our DFT code", "known_error": "In our tests on 61 crystals, our DFT code and VASP agreed within 0.05 eV on a centre and 1 point on a share nine times in ten, but another choice of orbitals often changes a share by 10 to 60% of itself, and typically moves a centre by 0.1 eV, or by 0.3 for an early metal's d and 0.7 for a metal's p."}, "notes": ["Our DFT code projects the states on free atoms' orbitals, made orthogonal by Löwdin's method, and our own script averages over energy, so counts and shares are approximate.", "A shell's centre is the mean energy of the middle 80% of its filled states, over all its element's atoms, and its marks are the means around their 10% and 90% points. Its count includes its share of the bonds, so a formally empty shell has one too.", "What a shell has below the lowest energy that is counted, as in the 2s bands of N, O and F, is left out, so its count can be short.", "Energies are from the valence-band top, and states are counted down to −12 eV. A shell may have gaps between its marks, so its centre is a mean and needn't be a level. Weight in a distant band can pull a mark far out, and the centre too.", "The shares of the highest filled and the lowest empty state are means over any states that are degenerate with them. Those within 0.3 eV can differ, since a flatter band nearby can outweigh that state.", "The rest of the states lies in shells that aren't named, such as most elements' outer s, or in no orbital, as between the atoms. Most metals' empty p shells aren't projected on, so their neighbours' counts and shares take in part of that weight.", "The d shell of Yb is wide enough to take in part of the neighbours' states, so its weight in the filled states can be too high.", "These states are calculated without spin–orbit coupling, which would split Os 5d and Yb 4f.", "The remaining notes are on the crystal's structure and ground state.", "r²SCAN binds trivalent Yb too weakly, by about 0.6 eV for each Yb atom beyond its usual error, and divalent YbCl₂ by 0.4, in our tests against measurement. It also puts Yb's filled 4f levels too high, which narrows the gap of a compound of divalent Yb or closes it.", "Beside the open 4f shell of trivalent Ce, Eu or Yb, the gap in r²SCAN usually opens at the 4f levels, and was 4 to 8 times too narrow in our tests on five oxides.", "The magnetic orders were compared without spin–orbit coupling, which is strong on Os, and can change which is lowest.", "r²SCAN can choose the wrong magnetic order, or give one to a crystal that really has none."], "values": {"filled_shells": {"Yb 5d": {"electrons_per_atom": 1.0, "centre_eV": -5.08, "lower_mark_eV": -7.3, "upper_mark_eV": -2.4}, "Yb 4f": {"electrons_per_atom": 13.4, "centre_eV": -1.15, "lower_mark_eV": -1.8, "upper_mark_eV": -0.6}, "Os 5d": {"electrons_per_atom": 5.3, "centre_eV": -5.04, "lower_mark_eV": -7.5, "upper_mark_eV": -0.9}, "O 2p": {"electrons_per_atom": 5.0, "centre_eV": -4.58, "lower_mark_eV": -7.1, "upper_mark_eV": -2.6}}, "shares_within_0.3_eV_of_the_valence_band_top_percent": {"Yb 4f": 79, "Os 5d": 11, "O 2p": 7, "Yb 5d": 1, "the rest": 1}, "shares_within_0.3_eV_of_the_conduction_band_bottom_percent": {"Yb 4f": 96, "O 2p": 2, "Os 5d": 1}, "shares_of_the_highest_filled_state_percent": {"Yb 4f": 82, "Os 5d": 9, "O 2p": 7, "Yb 5d": 1, "the rest": 1}, "shares_of_the_lowest_empty_state_percent": {"Yb 4f": 97, "O 2p": 2, "Os 5d": 1}}, "structure": {"cell": {"a": 5.533, "c": 13.143}, "sites": [["Yb", "6c", 0, 0, 0.2676], ["Mg", "3a", 0, 0, 0], ["Os", "3b", 0, 0, 0.5], ["O", "18f", 0.0166, 0.4111, 0.2526]], "relaxed_in": "r²SCAN", "starting_structure": "a calculated one from the Alexandria database"}, "ground_state": {"method": "r²SCAN", "program": "our DFT code", "energy_above_hull_meV_per_atom": 50, "magnetic_order": "antiferromagnetic"}, "run_times": {"this_property": ["Our DFT code, r²SCAN single point with density of states, with its SCF unconverged (20 atoms, 245 k-points, 700-point k-mesh for the density of states, spin-polarised): 3.5 min on 16 vCPUs (AMD EPYC).", "Our DFT code, r²SCAN single point with density of states (20 atoms, 245 k-points, 700-point k-mesh for the density of states, spin-polarised): 12 min on 32 vCPUs (Intel Xeon).", "Together these used 7.2 vCPU-hours."]}}